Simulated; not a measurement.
{"formula": "Y2O2(CN2)", "space_group": "P-3m1", "property": "lattice thermal conductivity", "of": {"temperature_K": 600}, "method": {"name": "the phonons' Boltzmann equation with three-phonon, four-phonon and isotope scattering, and wave-like tunnelling between branches, on forces from r²SCAN", "program": "The DFT code, phono3py 4.13 and FourPhonon 1.3, with our own scripts for the force constants", "known_error": "In our test of r²SCAN near 300 K on 7 crystals with such strongly damped phonons, it was typically a factor of 1.4 from the measured value, and mostly too low."}, "notes": ["The crystal is taken as perfectly ordered, and any mixing of its elements on one kind of site, as in a solid solution, would usually lower the conductivity, and greatly if their masses differ widely.", "The conductivity is a mean over directions, for the perfect lattice as it is at 0 K, whether or not that survives to this temperature.", "The force constants were fitted to the forces in 114 randomly displaced supercells, with Born charges found by perturbation theory with r²SCAN.", "The strongest bonds set the cubic forces' share, which says little of a loosely held atom.", "The carriers' medians are weighted by the heat that each mode carries, and that of the free path needn't be the product of the other two. These medians follow whichever modes still carry the heat, so more scattering can raise them.", "Branches are counted from the lowest at each wavevector.", "The phonons' mesh has 1,575 wavevectors, and a listed mode's share of the heat is that of all its equivalent wavevectors together. The modes nearest Γ also stand for the longer waves that the mesh misses, so their shares, and those of the lowest frequencies, depend on the mesh. The four-phonon rates are sampled at random, so the lifetime and share of a mode that is scattered mostly that way can be far off.", "Tunnelling between branches is in the conductivity, and is left out of the shares of the heat and of the medians.", "The grains' walls are taken to scatter every phonon. The values by axis within one grain have the bulk crystal's tunnelling.", "Wavevectors q are in the reciprocal axes of the conventional cell.", "The remaining notes are on the crystal's structure and ground state.", "The gap in r²SCAN is typically 20 to 30% too narrow, by our tests."], "caution": "Some of these results are doubtful; see the notes after them.", "structure": {"cell": {"a": 3.708, "c": 8.18}, "sites": [["Y", "2d", "1/3", "2/3", 0.3226], ["C", "1a", 0, 0, 0], ["O", "2d", "1/3", "2/3", 0.6033], ["N", "2c", 0, 0, 0.15]], "relaxed_in": "r²SCAN", "starting_structure": "a calculated one from the Materials Project"}, "values": {"conductivity_W_per_m_K": 4.5, "conductivity_by_axis_W_per_m_K": {"a": 5.0, "b": 5.0, "c": 3.4}, "isotopically_pure_conductivity_W_per_m_K": 4.5, "conductivity_in_100_nm_grains_W_per_m_K": 3.8, "conductivity_by_axis_within_one_100_nm_grain_W_per_m_K": {"a": 4.3, "b": 4.3, "c": 2.9}, "frequency_below_which_heat_is_carried_in_100_nm_grains_cm-1": {"50%": 110, "90%": 213}, "percent_of_heat_by_the_lowest_three_branches_in_100_nm_grains": 74, "lattice_thermal_diffusivity_mm2_per_s": 1.7, "isochoric_heat_capacity_MJ_per_m3_K": 2.61, "heat_carriers": {"median_free_path_nm": 9.7, "median_speed_km_per_s": 3.4, "median_lifetime_ps": 2.8, "percent_of_heat_capacity_that_carries_half_the_heat": 2.4}, "frequency_below_which_heat_is_carried_cm-1": {"50%": 98, "90%": 197}, "percent_of_heat_by_frequency_cm-1": {"0 to 50": 23, "50 to 100": 27, "100 to 150": 27, "150 to 200": 13, "200 to 250": 3, "250 to 300": 2, "over 300": 5}, "percent_of_heat_by_branch": {"1": 22, "2": 31, "3": 24, "4": 7, "5": 5, "6": 1, "7 to 21": 9}, "modes_that_carry_the_most_heat": [{"branch": 3, "at": "q = (1/15, 0, 0)", "equivalent_wavevectors": 6, "frequency_cm-1": 47, "speed_km_per_s": 6.7, "lifetime_ps": 12, "percent_of_heat": 4.1}, {"branch": 1, "at": "q = (1/15, 0, 0)", "equivalent_wavevectors": 6, "frequency_cm-1": 13, "speed_km_per_s": 2.6, "lifetime_ps": 45, "percent_of_heat": 2.4}, {"branch": 3, "at": "q = (0, 0, 1/7)", "equivalent_wavevectors": 2, "frequency_cm-1": 44, "speed_km_per_s": 7.5, "lifetime_ps": 16, "percent_of_heat": 2.0}, {"branch": 3, "at": "q = (1/15, 0, 1/7)", "equivalent_wavevectors": 6, "frequency_cm-1": 54, "speed_km_per_s": 5.8, "lifetime_ps": 8.3, "percent_of_heat": 1.8}, {"branch": 3, "at": "q = (0, 1/15, 1/7)", "equivalent_wavevectors": 6, "frequency_cm-1": 55, "speed_km_per_s": 5.7, "lifetime_ps": 7.8, "percent_of_heat": 1.6}, {"branch": 2, "at": "q = (1/15, 0, 0)", "equivalent_wavevectors": 6, "frequency_cm-1": 24, "speed_km_per_s": 3.4, "lifetime_ps": 19, "percent_of_heat": 1.6}, {"branch": 2, "at": "q = (1/15, 1/15, 1/7)", "equivalent_wavevectors": 12, "frequency_cm-1": 44, "speed_km_per_s": 4.1, "lifetime_ps": 8.6, "percent_of_heat": 1.5}, {"branch": 2, "at": "q = (0, 1/15, 1/7)", "equivalent_wavevectors": 6, "frequency_cm-1": 34, "speed_km_per_s": 4.0, "lifetime_ps": 12, "percent_of_heat": 1.2}], "heat_capacity_weighted_anharmonic_linewidth_percent_of_frequency": 6.0, "that_linewidth_without_four_phonon_scattering_percent": 3.3, "cubic_forces_at_classical_thermal_displacements_percent_of_harmonic": 22, "four_phonon_percent_of_heat_carrying_phonons_scattering": 24, "tunnelling_percent_of_conductivity": 10}, "ground_state": {"method": "r²SCAN", "program": "dft", "energy_above_hull_meV_per_atom": 0, "magnetic_order": "none"}, "notes_on_the_results": {"notes": ["The conductivity would be 45% higher without four-phonon scattering, and 1% lower in the relaxation-time approximation.", "Our own correction for the longest sound waves, which phono3py's mesh samples poorly, gives 7% of the conductivity.", "Tunnelling isn't calculated again for the mean values without four-phonon scattering, with one isotope of each element and in grains, but is held at 0.44 W/(m K).", "By the fitted force constants, the lowest optical mode at Γ is 123 cm⁻¹, moving the atoms mostly perpendicular to c, with 80% of its kinetic energy on Y and 15% on N; and the lowest mode of the waves that double the cell, at A, is 24 cm⁻¹, moving the atoms mostly perpendicular to c, with 74% of its kinetic energy on Y, 13% on O and 13% on N. Under 40 cm⁻¹ the fit can be off by tens of cm⁻¹, and can hide a weak instability.", "At 600 K its phonons are strongly damped. Heat then also shifts their frequencies, which is left out, and can change the value by a third or more.", "A separate calculation of its harmonic spectrum, by frozen waves, found no imaginary mode at its own wavevectors."]}, "run_times": {"this_property": ["Drawing of randomly displaced supercells: 1 s on 4 vCPUs (AMD EPYC).", "r²SCAN single point, 118 runs: from 6 s (21 atoms, 2×2×2 k-mesh) to 27 s (35 atoms, 12 k-points) on 4 vCPUs (AMD EPYC), summing to 25 min.", "r²SCAN DFPT permittivity and Born charges with their ground state (7 atoms, 108 k-points, further k-points of its own for the field's response): 13 s on 4 vCPUs (AMD EPYC).", "phono3py and FourPhonon, phonon Boltzmann transport with three-phonon scattering and randomly sampled four-phonon processes, after a fit of force constants to given forces (7 atoms, 1,575 three-phonon q-points): 4.1 min on 16 vCPUs (AMD EPYC).", "Together these used 2.8 vCPU-hours."]}}